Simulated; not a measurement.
{"formula": "FeIn2AlO6", "space_group": "R3", "property": "lattice thermal conductivity", "of": {"temperature_K": 600}, "method": {"name": "the phonons' Boltzmann equation with three-phonon, four-phonon and isotope scattering but none by spins, and wave-like tunnelling between branches, on forces from r²SCAN+U", "program": "The DFT code, phono3py 4.13 and FourPhonon 1.3, with our own scripts for the force constants", "known_error": "In our test of r²SCAN near 300 K on 7 crystals with such strongly damped phonons, it was typically a factor of 1.4 from the measured value, and mostly too low. None of those was a metal or a magnet, or held hydrogen."}, "notes": ["In and Al are ordered here on sites with like surroundings, over which a real sample may mix them at random. The conductivity is the ordered model's. Scattering by disorder is left out, so the disordered alloy's may be several times lower, above all where it mixes unlike masses.", "The conductivity is a mean over directions, for the perfect lattice as it is at 0 K, whether or not that survives to this temperature.", "The force constants were fitted to the forces in 70 randomly displaced supercells, with Born charges found by perturbation theory with PBEsol+U, on the crystal as relaxed in that, with a U of 3.5 eV on Fe.", "The strongest bonds set the cubic forces' share, which says little of a loosely held atom.", "The carriers' medians are weighted by the heat that each mode carries, and that of the free path needn't be the product of the other two. These medians follow whichever modes still carry the heat, so more scattering can raise them.", "Branches are counted from the lowest at each wavevector.", "The phonons' mesh has 1,089 wavevectors, and a listed mode's share of the heat is that of all its equivalent wavevectors together. The modes nearest Γ also stand for the longer waves that the mesh misses, so their shares, and those of the lowest frequencies, depend on the mesh.", "Tunnelling between branches is in the conductivity, and is left out of the shares of the heat and of the medians.", "An element's sites are numbered in the order in which the structure lists them.", "The heat capacity and the diffusivity too are the vibrations' alone.", "Wavevectors q are in the reciprocal axes of the conventional cell.", "The remaining notes are on the crystal's structure and ground state.", "In our tests on oxides, the gap in r²SCAN with a U missed measured ones by 0.5 eV on average, and was about as often too wide as too narrow.", "r²SCAN+U can choose the wrong magnetic order, or give one to a crystal that really has none."], "caution": "Some of these results are doubtful; see the notes after them.", "structure": {"cell": {"a": 5.222, "c": 13.735}, "sites": [["Fe", "3a", 0, 0, 0], ["In", "3a", 0, 0, 0.2173], ["In", "3a", 0, 0, 0.7218], ["Al", "3a", 0, 0, 0.5046], ["O", "9b", 0.0031, 0.3854, 0.77], ["O", "9b", 0.0255, 0.6292, 0.2655]], "relaxed_in": "r²SCAN+U (U = 2.5 eV on Fe)", "starting_structure": "a calculated one from the Alexandria database"}, "values": {"conductivity_W_per_m_K": 5.0, "conductivity_by_axis_W_per_m_K": {"a": 5.0, "b": 5.0, "c": 5.0}, "isotopically_pure_conductivity_W_per_m_K": 5.0, "conductivity_in_100_nm_grains_W_per_m_K": 3.4, "conductivity_by_axis_within_one_100_nm_grain_W_per_m_K": {"a": 3.5, "b": 3.5, "c": 3.4}, "frequency_below_which_heat_is_carried_in_100_nm_grains_cm-1": {"50%": 83, "90%": 168}, "percent_of_heat_by_the_lowest_three_branches_in_100_nm_grains": 84, "lattice_thermal_diffusivity_mm2_per_s": 1.4, "isochoric_heat_capacity_MJ_per_m3_K": 3.55, "heat_carriers": {"median_free_path_nm": 37, "median_speed_km_per_s": 3.7, "median_lifetime_ps": 9.6, "percent_of_heat_capacity_that_carries_half_the_heat": 0.4}, "frequency_below_which_heat_is_carried_cm-1": {"50%": 69, "90%": 135}, "percent_of_heat_by_frequency_cm-1": {"0 to 25": 3, "25 to 50": 20, "50 to 75": 36, "75 to 100": 19, "100 to 125": 10, "125 to 150": 4, "150 to 175": 2, "175 to 200": 0, "200 to 225": 0, "225 to 250": 1, "over 250": 4}, "percent_of_heat_by_branch": {"1": 21, "2": 36, "3": 32, "4": 2, "5": 1, "6": 2, "7 to 30": 6}, "modes_that_carry_the_most_heat": [{"branch": 3, "at": "q = (1/11, 0, 0)", "equivalent_wavevectors": 6, "frequency_cm-1": 50, "speed_km_per_s": 7.3, "lifetime_ps": 23, "percent_of_heat": 9.2}, {"branch": 2, "at": "q = (1/11, 0, 0)", "equivalent_wavevectors": 6, "frequency_cm-1": 27, "speed_km_per_s": 4.0, "lifetime_ps": 38, "percent_of_heat": 4.7}, {"branch": 3, "at": "q = (0, 0, 1/3)", "equivalent_wavevectors": 2, "frequency_cm-1": 53, "speed_km_per_s": 6.3, "lifetime_ps": 32, "percent_of_heat": 4.5}, {"branch": 2, "at": "q = (1/11, 0, 1/3)", "equivalent_wavevectors": 6, "frequency_cm-1": 41, "speed_km_per_s": 3.8, "lifetime_ps": 39, "percent_of_heat": 4.4}, {"branch": 1, "at": "q = (0, 1/11, 1/3)", "equivalent_wavevectors": 6, "frequency_cm-1": 40, "speed_km_per_s": 3.7, "lifetime_ps": 30, "percent_of_heat": 3.3}, {"branch": 3, "at": "q = (1/11, 0, 1/3)", "equivalent_wavevectors": 6, "frequency_cm-1": 72, "speed_km_per_s": 6.5, "lifetime_ps": 9.6, "percent_of_heat": 3.2}, {"branch": 1, "at": "q = (1/11, 0, 0)", "equivalent_wavevectors": 6, "frequency_cm-1": 25, "speed_km_per_s": 3.7, "lifetime_ps": 28, "percent_of_heat": 2.9}, {"branch": 3, "at": "q = (0, 1/11, 1/3)", "equivalent_wavevectors": 6, "frequency_cm-1": 69, "speed_km_per_s": 6.2, "lifetime_ps": 7.6, "percent_of_heat": 2.3}], "heat_capacity_weighted_anharmonic_linewidth_percent_of_frequency": 4.0, "cubic_forces_at_classical_thermal_displacements_percent_of_harmonic": 20, "four_phonon_percent_of_heat_carrying_phonons_scattering": 8, "tunnelling_percent_of_conductivity": 11}, "ground_state": {"method": "r²SCAN+U", "program": "dft", "energy_above_hull_meV_per_atom": 60, "magnetic_order": "antiferromagnetic"}, "notes_on_the_results": {"notes": ["The forces are those of the antiferromagnetic state that was calculated, at 0 K. Its spins then have less symmetry than the crystal, so the fit averages the force constants over their domains, and misses the harmonic forces by 0.5%. Heat that the spins carry is left out, and so is their scattering of phonons. That scattering would lower the lattice's part, above all where the spins are disordered. In our test at 300 K, MnF₂, MnO and MnTe, and NiO and Fe₂O₃ with a U, came out at 0.7 to 1.4 times their measured conductivities, but Cr₂O₃ at 3.4 times.", "The conductivity would be 8% higher without four-phonon scattering, and unchanged in the relaxation-time approximation.", "Our own correction for the longest sound waves, which phono3py's mesh samples poorly, gives 15% of the conductivity.", "The grains' walls are taken to scatter every phonon. The conductivity in grains includes 0.56 W/(m K) of tunnelling, which was calculated again with the walls' scattering added to the modes' widths. The values by axis within one grain include tunnelling.", "Tunnelling isn't calculated again for the mean values without four-phonon scattering and with one isotope of each element, but is held at 0.55 W/(m K).", "By the fitted force constants, the lowest optical mode at Γ is 146 cm⁻¹, moving the atoms mostly along c, with 86% of its kinetic energy on In (49% on In2 and 36% on In1) and 11% on Fe; and the lowest mode of the waves that double the cell, at q = (0, 1/2, 1), is 104 cm⁻¹, with 76% of its kinetic energy on In (47% on In1 and 29% on In2), 11% on O and 11% on Fe. A mode can be low because its atoms are heavy, so these shares needn't show which atom is held most loosely.", "At 600 K its phonons are strongly damped. Heat then also shifts their frequencies, which is left out, and can change the value by a third or more.", "A separate calculation of its harmonic spectrum, by frozen waves, found no imaginary mode at its own wavevectors."]}, "run_times": {"this_property": ["Drawing of randomly displaced supercells: 2 s on 4 vCPUs (AMD EPYC).", "r²SCAN+U single point, 74 runs (spin-polarised): from 14 s (60 atoms, 2×2×2 k-mesh) to 55 s (100 atoms, 2×2×2 k-mesh) on 16 vCPUs (AMD EPYC), summing to 30 min.", "PBEsol+U single point (20 atoms, 48 k-points, spin-polarised): 15 s on 4 vCPUs (AMD EPYC).", "PBEsol+U single point (20 atoms, 192 k-points, spin-polarised): 35 s on 16 vCPUs (AMD EPYC).", "PBEsol+U relaxation (20 atoms, 48 k-points, spin-polarised, 5 steps): 14 s on 16 vCPUs (AMD EPYC).", "PBEsol+U single point with band energies, 3 runs (20 atoms, 192 k-points, spin-polarised): from 31 s (bands at 15 k-points) to 64 s (bands at 155 k-points) on 16 vCPUs (AMD EPYC), summing to 2.2 min.", "PBEsol+U DFPT permittivity and Born charges with their ground state (20 atoms, 72 k-points, further k-points of its own for the field's response, spin-polarised): 1.8 min on 16 vCPUs (AMD EPYC).", "phono3py and FourPhonon, phonon Boltzmann transport with three-phonon scattering and randomly sampled four-phonon processes, after a fit of force constants to given forces (10 atoms, 1,089 three-phonon q-points): 5.2 min on 16 vCPUs (AMD EPYC).", "Together these used 11 vCPU-hours."]}}